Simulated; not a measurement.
{"formula": "ZnScGaO4", "space_group": "R3m", "property": "spin–orbit splittings at the band edges", "method": {"name": "r²SCAN with spin–orbit coupling", "program": "dft", "known_error": "In our tests on 11 semiconductors with no atom heavier than tellurium, r²SCAN's split-off energies were typically 5% under the measured ones (in Carrier and Wei, arXiv:cond-mat/0403409), while its gaps are usually too narrow, and its spin splittings have had only one test against measurement (Sakano et al., arXiv:1205.3005)."}, "notes": ["The bands, and so the gap, were made self-consistent with spin–orbit coupling, with no atom moved.", "Coordinates of k are in the reciprocal axes of the conventional cell.", "The remaining notes are on the crystal's structure and ground state.", "The gap in r²SCAN is typically 20 to 30% too narrow, by our tests."], "structure": {"cell": {"a": 3.271, "c": 25.517}, "sites": [["Zn", "3a", 0, 0, 0], ["Sc", "3a", 0, 0, 0.2169], ["Ga", "3a", 0, 0, 0.4347], ["O", "3a", 0, 0, 0.102], ["O", "3a", 0, 0, 0.3575], ["O", "3a", 0, 0, 0.5113], ["O", "3a", 0, 0, 0.9234]], "relaxed_in": "r²SCAN", "starting_structure": "a calculated one, made by putting other elements into a structure from the Materials Project or the Crystallography Open Database and relaxing it with the learned potential PET-OMat"}, "values": {"r²SCAN_gap_without_the_coupling_eV": 2.94, "r²SCAN_gap_with_the_coupling_eV": 2.92, "valence_top_at": "zone-boundary point k = (0, 0, 1.5)", "conduction_bottom_at": "Γ", "valence_spin_splitting_meV": 0, "valence_spin_splitting_coefficient_α_eV_Å": "under 0.05", "conduction_spin_splitting_meV": 0, "conduction_spin_splitting_coefficient_α_eV_Å": "under 0.05"}, "ground_state": {"method": "r²SCAN", "program": "dft", "energy_above_hull_meV_per_atom": 36, "magnetic_order": "none"}, "notes_on_the_results": {"notes": ["Without the coupling, neither edge is a threefold level that lies clear of the other bands, so no split-off energy is given.", "Spins at the valence edge: the band's two branches lie within 1 meV of each other. Near the zone-boundary point k = (0, 0, 1.5) they have no splitting that is linear in k, or one with a coefficient under 0.05 eV Å. The fit gives about 0.016, which is too small to be resolved here.", "Spins at the conduction edge: the band's two branches lie within 1 meV of each other. Near Γ they have no splitting that is linear in k, or one with a coefficient under 0.05 eV Å."]}, "run_times": {"this_property": ["r²SCAN+SOC single point with band energies (7 atoms, 121 k-points, with a search for the band edges over many further k-points): 11 s on 16 vCPUs (AMD EPYC)."]}}